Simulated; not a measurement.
{"formula": "CdAl4As4S", "space_group": "R3m", "property": "orbital make-up of the electronic states", "method": {"name": "r²SCAN, with Löwdin's projections of the states", "program": "our DFT code", "known_error": "In our tests on 61 crystals, our DFT code and VASP agreed within 0.05 eV on a centre and 1 point on a share nine times in ten, but another choice of orbitals often changes a share by 10 to 60% of itself, and typically moves a centre by 0.1 eV, or by 0.3 for an early metal's d and 0.7 for a metal's p."}, "notes": ["Our DFT code projects the states on free atoms' orbitals, made orthogonal by Löwdin's method, and our own script averages over energy, so counts and shares are approximate.", "A shell's centre is the mean energy of the middle 80% of its filled states, over all its element's atoms, and its marks are the means around their 10% and 90% points. Its count includes its share of the bonds, so a formally empty shell has one too.", "In our tests against measurement (in arXiv:1505.05245 and arXiv:2007.11150), r²SCAN put the d states of Zn and Cd 1.6 to 3.2 eV too high.", "Energies are from the valence-band top, and states are counted down to −17 eV. A shell may have gaps between its marks, so its centre is a mean and needn't be a level. Weight in a distant band can pull a mark far out, and the centre too.", "The shares of the highest filled and the lowest empty state are means over any states that are degenerate with them. Those within 0.3 eV can differ, since a flatter band nearby can outweigh that state.", "The rest of the states lies in shells that aren't named, such as most elements' outer s, or in no orbital, as between the atoms. Most metals' empty p shells aren't projected on, so their neighbours' counts and shares take in part of that weight.", "The remaining notes are on the crystal's structure and ground state.", "The gap in r²SCAN is typically 20 to 30% too narrow, by our tests."], "structure": {"cell": {"a": 4.029, "c": 49.658}, "sites": [["Cd", "3a", 0, 0, 0], ["Al", "3a", 0, 0, 0.1995], ["Al", "3a", 0, 0, 0.4012], ["Al", "3a", 0, 0, 0.5988], ["Al", "3a", 0, 0, 0.8002], ["As", "3a", 0, 0, 0.1498], ["As", "3a", 0, 0, 0.549], ["As", "3a", 0, 0, 0.7505], ["As", "3a", 0, 0, 0.948], ["S", "3a", 0, 0, 0.3555]], "relaxed_in": "r²SCAN", "starting_structure": "a calculated one, made by putting other elements into a structure from the Materials Project or the Crystallography Open Database and relaxing it with the learned potential PET-OMat"}, "values": {"filled_shells": {"Cd 4d": {"electrons_per_atom": 10.0, "centre_eV": -8.34, "lower_mark_eV": -8.6, "upper_mark_eV": -8.0}, "Al 3p": {"electrons_per_atom": 1.7, "centre_eV": null, "lower_mark_eV": null, "upper_mark_eV": -1.1}, "As 4s": {"electrons_per_atom": 1.4, "centre_eV": -10.64, "lower_mark_eV": -11.4, "upper_mark_eV": -7.3}, "As 4p": {"electrons_per_atom": 4.0, "centre_eV": -2.4, "lower_mark_eV": -5.1, "upper_mark_eV": -0.7}, "S 3p": {"electrons_per_atom": 5.1, "centre_eV": -3.18, "lower_mark_eV": -5.8, "upper_mark_eV": -1.4}}, "shares_within_0.3_eV_of_the_valence_band_top_percent": {"As 4p": 82, "Al 3p": 11, "S 3p": 3, "the rest": 3}, "shares_within_0.3_eV_of_the_conduction_band_bottom_percent": {"Al 3p": 57, "As 4s": 17, "As 4p": 3, "S 3p": 1, "the rest": 21}, "shares_of_the_highest_filled_state_percent": {"As 4p": 86, "Al 3p": 10, "S 3p": 2, "the rest": 2}, "shares_of_the_lowest_empty_state_percent": {"Al 3p": 62, "As 4s": 19, "As 4p": 1, "S 3p": 1, "the rest": 18}}, "ground_state": {"method": "r²SCAN", "program": "our DFT code", "energy_above_hull_meV_per_atom": 0, "magnetic_order": "none"}, "notes_on_the_results": {"notes": ["Part of Al 3p lies far down, among the s bands, which pull its lower mark down to −11.0 eV, and can pull its centre too, which comes out at −4.46 eV, so neither is given as a value."]}, "run_times": {"this_property": ["Our DFT code, r²SCAN single point with density of states (10 atoms, 7×7×7 k-mesh, 16×16×16 k-mesh for the density of states): 46 s on 16 vCPUs (AMD EPYC)."]}}